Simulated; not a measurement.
{"formula": "Ru2Sn3", "space_group": "P-4c2", "property": "surface energy and work function", "of": {"face": "(0 0 1)", "termination": "half a plane of Ru, with 2 Sn at 0.84 Å beneath it as cut"}, "method": {"name": "r²SCAN on a slab", "program": "dft", "known_error": "In our r²SCAN tests, work functions were 0.2 eV too low on average and up to 0.7 (37 faces of 16 crystals), and five elements' mean surface energies within 21% of measurement; compounds' are untested."}, "notes": ["The surface stress is rough: in our test on one face of a metal, it went from 0.8 to 1.9 N/m with the mesh and the thickness.", "The cut leaves half of one plane on each side, and a face that ends in a whole plane can have very different values.", "The cut breaks 20.8 Ru–Sn (2.66 to 2.95 Å) and 10.4 Sn–Sn (3.27 Å) bonds per nm², for the two new faces together.", "The slab is bare and stoichiometric. A learned potential (PET-OMat) chose its cut and starting positions, from which r²SCAN relaxed it. A reconstruction may have been missed, and no other thickness was tried.", "The values leave out spin–orbit coupling."], "caution": "The crystal's structure or ground state is in some doubt; see the notes after the results.", "values": {"surface_energy_J_per_m2": 1.6, "work_function_eV": 4.23, "tensile_surface_stress_averaged_over_directions_N_per_m": -0.2, "outer_atoms_move_out_from_slab_middle_A": {"Ru": -0.37}}, "structure": {"cell": {"a": 6.196, "c": 9.973}, "sites": [["Ru", "2a", 0, 0, 0.25], ["Ru", "2d", 0.5, 0.5, 0], ["Ru", "4i", 0, 0.5, 0.1238], ["Sn", "4e", 0.3205, 0.3205, 0.25], ["Sn", "8j", 0.1582, 0.2782, 0.9159]], "relaxed_in": "r²SCAN", "starting_structure": "a measured one from the Crystallography Open Database", "slab": {"atoms": 80, "thickness_A": 19.9, "surface_cell": {"a": 8.76, "b": 8.76, "gamma": 90.0}}}, "ground_state": {"method": "r²SCAN", "program": "dft", "energy_above_hull_meV_per_atom": 0, "magnetic_order": "none"}, "notes_on_the_results": {"notes": ["Another cut of this face gives 1.68 J/m², as the mean of its two sides.", "Another cut of this face gives 1.6 J/m².", "The remaining notes are on the crystal's structure and ground state.", "The ground state's bands, in r²SCAN, touch or overlap only slightly, and that functional can close a real gap.", "Spin–orbit coupling takes the ground state's density of states at the Fermi level from 0.04 to 0.00 per eV per atom."]}, "run_times": {"this_property": ["The learned potential PET-OMat, first guess at the structure, which DFT may not use (20 atoms): 15 s on 4 vCPUs (AMD EPYC).", "The learned potential PET-OMat, screening and relaxations of candidate slabs, 4 runs: from 62 s (at most 112 atoms, 1 face) to 3.1 min (at most 112 atoms, 12 faces) on 16 vCPUs (Intel Xeon), summing to 6.9 min.", "r²SCAN relaxation in a fixed cell, 7 runs (cell with vacuum): from 1.9 min (40 atoms, 24 k-points, 7 steps) to 9.3 min (80 atoms, 12 k-points, 12 steps) on 16 vCPUs (AMD EPYC), summing to 27 min.", "r²SCAN single point, 12 runs: from 36 s (20 atoms, 567 k-points) to 4.3 min (80 atoms, 30 k-points, cell with vacuum) on 16 vCPUs (AMD EPYC), summing to 25 min.", "Together these used 16 vCPU-hours.", "These runs were for 7 cuts of its faces together."]}}